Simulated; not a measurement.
{"formula": "Sr3RhSn3", "space_group": "C2/m", "property": "relaxed structure and formation energy", "method": {"name": "r²SCAN", "program": "dft", "known_error": "On alloys and other crystals with few anions or none in our tests, it missed measured formation enthalpies by 0.05 eV per atom and volumes by 1.5% on average. Its competing phases and elements may have used any of our builds. Put on one zero, their energies agreed within 0.13 meV per atom in nine of ten, but about one magnetic run in fifty ended in another state."}, "notes": ["A learned potential took the relaxation's first steps, and DFT finished it. No distortion of lower symmetry was looked for, except any that an order of spins or orbitals brings, so the crystal may be unstable against one.", "The values with spin–orbit coupling rest on a further run, with no atom moved. All the others leave it out.", "The hull is built from a list of measured and predicted phases of these elements, in the same method. Most of those were relaxed by a learned potential and then loosely by DFT, which in a few left the potential's cell as it was.", "In our tests the cohesive energies of 22 transition metals missed by 0.4 eV per atom on average, and a compound carries its elements' errors in proportion.", "The states at the Fermi level are averaged over about 0.1 eV.", "A label such as Sr1 counts that element's sites, in the structure's order.", "The formation energy is relative to fcc Sr (ferromagnetic in r²SCAN, unlike the real metal; the moments lower that metal by about 8 meV per Sr atom), fcc Rh and grey Sn.", "Our list of phases has no other structure of this formula, so none was compared.", "r²SCAN puts grey tin, the reference for Sn, about 0.1 eV per atom too far below white tin, the metal (against the real difference in Mehl et al., arXiv:2010.07168). So a metal's formation energy can be about 0.1 eV too high for each Sn atom, as our fit to measured intermetallics also finds, with a wide scatter. That changes its energy above the hull only where elemental Sn is a competing phase."], "structure": {"cell": {"a": 11.888, "b": 4.812, "c": 15.792, "beta": 109.68}, "sites": [["Sr", "4i", 0.0186, 0, 0.3862], ["Sr", "4i", 0.0993, 0, 0.9188], ["Sr", "4i", 0.2428, 0, 0.235], ["Rh", "4i", 0.2586, 0, 0.6049], ["Sn", "4i", 0.3291, 0, 0.4582], ["Sn", "4i", 0.3887, 0, 0.9221], ["Sn", "4i", 0.4559, 0, 0.7565]], "relaxed_in": "r²SCAN", "before_relaxation": {"source": "a calculated one from the Alexandria database", "space_group": "C2/m", "cell": {"a": 11.898, "b": 4.828, "c": 15.872, "beta": 109.5}, "sites": [["Sr", "4i", 0.0189, 0, 0.3858], ["Sr", "4i", 0.0993, 0, 0.9184], ["Sr", "4i", 0.2434, 0, 0.2355], ["Rh", "4i", 0.258, 0, 0.6061], ["Sn", "4i", 0.3316, 0, 0.4589], ["Sn", "4i", 0.3879, 0, 0.9224], ["Sn", "4i", 0.457, 0, 0.7569]]}}, "values": {"formation_energy_eV_per_atom": -0.726, "energy_above_hull_meV_per_atom": 29, "cohesive_energy_eV_per_atom": 3.67, "band_gap_eV": 0.0, "states_at_fermi_level_per_eV_per_atom": 0.52, "unenhanced_sommerfeld_coefficient_mJ_per_K2_per_mol_of_atoms": 1.23, "density_g_per_cm3": 5.64, "volume_Å3_per_atom": 30.38, "magnetic_order": "none", "formation_energy_with_spin_orbit_eV_per_atom": -0.727, "band_gap_with_spin_orbit_eV": 0.0, "states_at_fermi_level_with_spin_orbit_per_eV_per_atom": 0.52, "dimensions_of_bonding": 3, "is_polar": false, "nearest_neighbours_Å": {"Rh–Sn": 2.68, "Sn–Sn": 2.94, "Sr–Sn": 3.32, "Sr–Rh": 3.34}, "neighbours": {"Sr1": "4 Rh (1 at 3.34, 2 at 3.55 and 1 at 3.66 Å), 7 Sn (2 at 3.38, 3 at 3.48 and 2 at 3.73 Å) and 4 Sr (1 at 3.76, 2 at 4.12 and 1 at 4.13 Å)", "Sr2": "7 Sn at 3.42 to 3.51 Å and 6 Sr at 3.97 to 4.36 Å", "Sr3": "6 Sn at 3.32 to 3.54 Å, 2 Rh at 3.49 Å and 6 Sr at 3.97 to 4.28 Å", "Rh": "4 Sn (2 at 2.68, 1 at 2.72 and 1 at 2.73 Å) and 6 Sr at 3.34 to 3.66 Å", "Sn1": "3 Rh (2 at 2.68 and 1 at 2.72 Å), 6 Sr (1 at 3.32, 3 at 3.48 and 2 at 3.73 Å) and 2 Sn at 3.57 Å", "Sn2": "2 Sn at 2.94 and 2.98 Å (108° apart) and 7 Sr at 3.42 to 3.48 Å", "Sn3": "1 Rh at 2.73 Å, 1 Sn at 2.98 Å (Rh–Sn–Sn 111°) and 7 Sr at 3.38 to 3.54 Å"}, "lowest_mixture_of_other_formulas": [{"formula": "SrSn", "space_group": "Cmcm", "share_of_atoms": 0.5, "formation_energy_eV_per_atom": -0.795, "structure_is_from": "the Materials Project"}, {"formula": "Sr3Rh4Sn4", "space_group": "I-43m", "share_of_atoms": 0.393, "formation_energy_eV_per_atom": -0.705, "structure_is_by_analogy": true}, {"formula": "Sr2Sn", "space_group": "Pnma", "share_of_atoms": 0.107, "formation_energy_eV_per_atom": -0.753, "structure_is_from": "the Materials Project"}], "energy_above_that_mixture_meV_per_atom": 29}, "notes_on_the_results": {"notes": ["The relaxed crystal is itself among the listed phases, one from Alexandria.", "No lower state came from starting with parallel or opposed spins."]}, "run_times": {"relaxation_and_ground_state": ["The learned potential PET-MAD, first guess at the structure, which DFT may not use (14 atoms): 16 s on 4 vCPUs (AMD EPYC).", "r²SCAN single point, 12 runs: from 17 s (14 atoms, 120 k-points, light settings) to 89 s (14 atoms, 108 k-points, spin-polarised, light settings) on 4 vCPUs, summing to 10 min.", "r²SCAN single point (28 atoms, 60 k-points, spin-polarised, light settings): 3 s on one H100 GPU.", "r²SCAN relaxation (14 atoms, 120 k-points, 6 steps): 2.3 min on 4 vCPUs (Intel Xeon Platinum 8488C).", "r²SCAN single point with band energies (14 atoms, 120 k-points, bands at 168 k-points): 67 s on 4 vCPUs (AMD EPYC 9R45).", "r²SCAN single point with density of states (14 atoms, 54 k-points, 432-point k-mesh for the density of states): 39 s on 4 vCPUs (AMD EPYC 9R45).", "r²SCAN+SOC single point with density of states (14 atoms, 54 k-points, 432-point k-mesh for the density of states): 45 s on 16 vCPUs (AMD EPYC).", "Together these used 71 vCPU-minutes and 3 s of an H100."]}}